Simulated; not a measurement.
{"formula": "Cd4SeS3", "space_group": "R3m", "property": "point defect", "of": {"defect": "S vacancy", "site": ["S", "3a", 0, 0, 0.5582]}, "method": {"name": "HSE06 supercell at one k-point, with the atoms held where r²SCAN+rVV10 left them after a search in PBEsol, and corrected for its size", "program": "VASP 6.6.1, with our DFT code for the band gap and the permittivities, and pydefect 0.10.1 for the correction", "known_error": "Seven anion vacancies' levels were 0.5 eV from measured ones on average."}, "notes": ["The remaining notes are on the crystal's structure and ground state.", "The gap in r²SCAN+rVV10 is typically 20 to 30% too narrow, by our tests."], "caution": "Some of these results are doubtful; see the notes after them.", "values": {"host_band_gap_eV": 1.71, "stable_charges": [2, 0], "further_charges_may_be_stable": true, "transition_levels": [{"charges": "+2/0", "above_valence_band_eV": 1.1, "below_conduction_band_eV": 0.61}]}, "structure": {"cell": {"a": 4.179, "c": 40.993}, "sites": [["Cd", "3a", 0, 0, 0], ["Cd", "3a", 0, 0, 0.2447], ["Cd", "3a", 0, 0, 0.4964], ["Cd", "3a", 0, 0, 0.7481], ["Se", "3a", 0, 0, 0.3091], ["S", "3a", 0, 0, 0.0617], ["S", "3a", 0, 0, 0.5582], ["S", "3a", 0, 0, 0.8099]], "relaxed_in": "r²SCAN+rVV10", "starting_structure": "a calculated one from the Alexandria database"}, "ground_state": {"method": "r²SCAN+rVV10", "program": "our DFT code", "energy_above_hull_meV_per_atom": 7, "magnetic_order": "none"}, "notes_on_the_results": {"notes": ["Charges from +2 to 0 were calculated, in a supercell of 56 atoms whose images lie 11.1 Å apart. There, at one mean-value k-point, away from Γ, VASP relaxed nine defect structures with PBEsol, and then, with r²SCAN+rVV10, the best at each charge that the defect held. A relaxation stops, often at its first step in the second functional, once it is predicted to gain under 4 meV more in the first or 8 meV in the second, and that gain is counted. One that runs out of steps may have up to 50 meV left. The size correction (after Kumagai and Oba) uses a static permittivity of 9.2. Of three sites it is on the one that is lowest at a charge of +2, by 0.11 and 0.14 eV in PBEsol. Its other charges were started only there, and on another site its levels may differ.", "VASP then ran HSE06 on four of the defect's structures and on the perfect cell, with the atoms held. Those are the states that were stable in r²SCAN or might become so, and the hybrid hasn't tested any other charge. The valence-band top is the perfect cell's highest level, moved by r²SCAN's step from its k-point to the true top, and the gap of 1.7 eV is HSE06's by our DFT code.", "As the Fermi level rises through the gap, the defect's charge goes from +2 to 0. (+2/0) lies 1.10 eV above the valence-band top and 0.61 eV below the conduction-band bottom. It takes more than one electron at once (negative U), and there the charge +1 lies 0.52 eV higher by a hydrogen-like estimate. No negative state was found to be stable in the gap.", "Counting from the valence-band top, the study from r²SCAN+rVV10's energies, in the same gap, has (+2/0) at 0.85 eV.", "At a charge of +2, its 4 nearest Cd (at first 2.54 Å away) move about 0.65 Å outwards. At a charge of 0, its 4 nearest Cd (at first 2.54 Å away) move by up to 0.6 Å outwards and 0.6 Å inwards.", "No run was made at a negative charge, since the search stops where PBEsol shows no level of the defect's own for more electrons, so such a state isn't ruled out.", "The remaining notes are on the crystal's structure and ground state.", "Another structure of this formula, one from Alexandria in space group Pmn2_1, lies 5 meV per atom below the crystal."]}, "run_times": {"this_property": ["Our DFT code, r²SCAN single point, 2 runs (8 atoms): 6 s (64 k-points) and 13 s (196 k-points) on 4 vCPUs (AMD EPYC).", "Our DFT code, r²SCAN single point with band energies, 3 runs (8 atoms): from 8 s (64 k-points, bands at 7 k-points) to 15 s (64 k-points, bands at 41 k-points) on 4 vCPUs (AMD EPYC), summing to 33 s.", "Our DFT code, HSE06 single point (8 atoms, 100 k-points): 40 s on 16 vCPUs (AMD EPYC).", "Our DFT code, r²SCAN DFPT Γ-point phonons, permittivity and Born charges with their ground state (8 atoms, 128 k-points, 432-point k-mesh for the density and further k-points of its own for the field's response): 83 s on 16 vCPUs (AMD EPYC).", "pydefect, finite-size charge corrections, 14 runs: 2 to 3 s each on 4 vCPUs, summing to 31 s.", "Its runs, timed or not, include those on the perfect crystal, and the semilocal search for the defect's structures."]}}